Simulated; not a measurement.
{"formula": "AlVO4", "space_group": "C222_1", "property": "orbital make-up of the electronic states", "method": {"name": "r²SCAN, with Löwdin's projections of the states", "program": "our DFT code", "known_error": "In our tests on 61 crystals, our DFT code and VASP agreed within 0.05 eV on a centre and 1 point on a share nine times in ten, but another choice of orbitals often changes a share by 10 to 60% of itself, and typically moves a centre by 0.1 eV, or by 0.3 for an early metal's d and 0.7 for a metal's p."}, "notes": ["Our DFT code projects the states on free atoms' orbitals, made orthogonal by Löwdin's method, and our own script averages over energy, so counts and shares are approximate.", "A shell's centre is the mean energy of the middle 80% of its filled states, over all its element's atoms, and its marks are the means around their 10% and 90% points. Its count includes its share of the bonds, so a formally empty shell has one too.", "What a shell has below the lowest energy that is counted, as in the 2s bands of N, O and F, is left out, so its count can be short.", "Energies are from the valence-band top, and states are counted down to −12 eV. A shell may have gaps between its marks, so its centre is a mean and needn't be a level. Weight in a distant band can pull a mark far out, and the centre too.", "The shares of the highest filled and the lowest empty state are means over any states that are degenerate with them. Those within 0.3 eV can differ, since a flatter band nearby can outweigh that state.", "The rest of the states lies in shells that aren't named, such as most elements' outer s, or in no orbital, as between the atoms. Most metals' empty p shells aren't projected on, so their neighbours' counts and shares take in part of that weight.", "The remaining notes are on the crystal's structure and ground state.", "In our tests on thirteen oxides of pentavalent V, the gap in r²SCAN was from 13% narrower than the measured one to 30% wider, and more often wider."], "caution": "The crystal's structure or ground state is in some doubt; see the notes after the results.", "values": {"filled_shells": {"Al 3p": {"electrons_per_atom": 0.6, "centre_eV": -3.08, "lower_mark_eV": -4.0, "upper_mark_eV": -1.0}, "V 3d": {"electrons_per_atom": 2.9, "centre_eV": -3.25, "lower_mark_eV": -4.6, "upper_mark_eV": -2.0}, "O 2p": {"electrons_per_atom": 4.9, "centre_eV": -2.1, "lower_mark_eV": -4.3, "upper_mark_eV": -0.4}}, "shares_within_0.3_eV_of_the_valence_band_top_percent": {"O 2p": 98, "V 3d": 1, "the rest": 1}, "shares_within_0.3_eV_of_the_conduction_band_bottom_percent": {"V 3d": 68, "O 2p": 24, "Al 3p": 5, "the rest": 3}, "shares_of_the_highest_filled_state_percent": {"O 2p": 100}, "shares_of_the_lowest_empty_state_percent": {"V 3d": 68, "O 2p": 20, "Al 3p": 10, "the rest": 3}}, "structure": {"cell": {"a": 7.933, "b": 7.932, "c": 7.922}, "sites": [["Al", "4a", 0.2389, 0, 0], ["V", "4b", 0, 0.2611, 0.25], ["O", "8c", 0.1115, 0.1377, 0.1153], ["O", "8c", 0.1344, 0.3848, 0.3618]], "relaxed_in": "r²SCAN", "starting_structure": "a calculated one from the Alexandria database"}, "ground_state": {"method": "r²SCAN", "program": "our DFT code", "energy_above_hull_meV_per_atom": 40, "magnetic_order": "none"}, "notes_on_the_results": {"notes": ["The remaining notes are on the crystal's structure and ground state.", "The crystal lies 40 meV per atom above another structure of this formula, one from the Materials Project in space group P-1."]}, "run_times": {"this_property": ["Our DFT code, r²SCAN single point with density of states (12 atoms, 100 k-points, 700-point k-mesh for the density of states): 13 s on 16 vCPUs (AMD EPYC)."]}}